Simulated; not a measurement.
{"formula": "SrP", "space_group": "P-62m", "property": "refractive index and optical absorption", "method": {"name": "r²SCAN+rVV10 by independent particles, moved to HSE06's gap, without excitons, local fields, phonons or spin–orbit coupling", "program": "dft", "known_error": "In our tests on 54 crystals with direct gaps over 1.2 eV, it missed the refractive index measured below the gap by 3% on average, while Abbe numbers were about a quarter too high, and absorption near the edge was often only half the measured."}, "notes": ["Local fields, which are strong in a molecule or a molecular ion, would lower the index most along its bonds, and can halve the birefringence.", "The onsets share the error of HSE06's gap. In our tests on 150 semiconductors to which it gave 1 to 4 eV, HSE06 missed the measured gap by 0.3 eV on average, and was up to about 1 eV too narrow in ionic ones."], "caution": "Some of these results are doubtful; see the notes after them.", "structure": {"cell": {"a": 8.045, "c": 6.022}, "sites": [["Sr", "3f", 0.305, 0, 0], ["Sr", "3g", 0.6399, 0, 0.5], ["P", "2e", 0, 0, 0.3132], ["P", "4h", "1/3", "2/3", 0.1921]], "relaxed_in": "r²SCAN+rVV10", "starting_structure": "a measured one from the Crystallography Open Database"}, "values": {"refractive_index_at_long_wavelengths": 2.6, "electronic_permittivity": 6.77, "refractive_index_at_589_nm": 3.1, "refractive_index_at_589_nm_by_polarisation": {"across c": 2.76, "along c": 3.69}, "birefringence_at_long_wavelengths": 0.463, "birefringence_at_589_nm": 0.932, "abbe_number": null, "onset_of_direct_absorption_at_1_per_μm_eV": 1.9, "onset_above_band_gap_eV": 0.75, "onset_of_direct_absorption_at_10_per_μm_eV": 2.34, "direct_absorption_at_589_nm_per_μm": 2.6, "efficiency_of_an_ideal_solar_cell_0.5_μm_thick_by_direct_absorption_percent": 12.6}, "ground_state": {"method": "r²SCAN+rVV10", "program": "dft", "energy_above_hull_meV_per_atom": 0, "magnetic_order": "none"}, "notes_on_the_results": {"notes": ["Every transition is moved up by 0.46 eV, which makes the least direct gap 1.86 eV, as in HSE06. The band gap in HSE06 is 1.14 eV, and without phonons nothing is absorbed between the two.", "The transition across r²SCAN+rVV10's least direct gap, at A, is weak: its Kane energy 2|p|²/m is 0.20 eV, as a mean over polarisations (0.30 across c and 0.00 along c). That is summed over the 2 transitions within about 0.03 eV of the lowest. The first transition at that point whose mean Kane energy is 1 eV or more lies 1.66 eV higher.", "Some polarisation reaches 1 per μm at 1.88 eV, and at 2.02 eV all of them do, a spread of 0.14 eV. By axis, it is first reached at 2.02 eV across c and 1.88 eV along c.", "Up to 9 eV, the mean ε₂, smoothed, has peaks of 5.2 at 2.5 eV, 12 at 4.3 eV and 9.2 at 5.5 eV.", "Light of 589 nm lies above the direct gap, so the index there is the real part of a complex one, which we haven't tested and which can change fast with the wavelength. The mean index rises by 0.0295 from 656 to 486 nm, for an Abbe number of 71.5, which doesn't count, since the crystal absorbs at or near those wavelengths.", "Sunlight (AM1.5G) offers 42.7 mA/cm² above the band gap of 1.14 eV, of which a film 500 nm thick on a mirror, with no reflection at its front, absorbs 16.6. With only the radiative loss of a perfect absorber with that gap, a film's efficiency would be 12.6%. That counts only direct absorption. With so indirect a gap a real film also absorbs with a phonon's help, as silicon does, and could be far more efficient.", "The remaining notes are on the crystal's structure and ground state.", "At its size, the gap in r²SCAN+rVV10 is typically 20 to 40% too narrow, by our tests, and can be under half the real one."]}, "run_times": {"this_property": ["HSE06 single point with band energies (12 atoms, 80 k-points, bands at 2 k-points): 80 s on 16 vCPUs (AMD EPYC).", "r²SCAN+rVV10 single point with independent-particle optics, 2 runs (12 atoms, 150 k-points): 42 s (1 k-point for the optics, 49 empty bands) and 11 min (91 empty bands) on 4 vCPUs (Intel Xeon).", "Together these used 67 vCPU-minutes."]}}